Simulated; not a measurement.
{"property": "adsorption energy", "adsorbate": "HCOOH", "adsorbate_name": "formic acid", "adsorbate_formula": "CH2O2", "surface": "bare α-Al₂O₃(0001)", "series": ["Adsorption of the carboxylic acids, RCOOH, on bare α-Al₂O₃(0001), changing the group R", "Adsorption of HCOOH on bare oxides, changing the oxide", "Adsorption of HCOOH on α-Al₂O₃(0001), changing how the surface is ended"], "definition": "The energy of the slab with one adsorbate, less those of the relaxed clean slab and the free adsorbate, so that a negative one means binding. It has no zero-point, thermal or spin–orbit term.", "method": "Plane-wave PAW DFT, with a dipole correction and Gaussian smearing of 0.01 eV, extrapolated to none. r²SCAN+rVV10 relaxed the slabs at a cutoff of 570 eV with the Γ point. rev-vdW-DF2, RPBE-D3, HSE06-D3 and ωB97M-V are self-consistent single points on those structures, at 510 eV (570 for ωB97M-V). D3 is the dftd3 library's, with zero damping for RPBE and Becke–Johnson damping for HSE06. The free adsorbate is in a box, at Γ. The DFT code's cutoffs are the middle of a smooth edge, and its single points have its search for lower electronic states. The slab's runs have no spin, and that with the adsorbate was tested for a magnetic state.", "slab": "The slab was cut from the bulk crystal, with 4 Al–O₃–Al layers, of which the lowest is held. Its back is bare and relaxed. Its cell has 56 Al and 84 O, and one adsorbate on one side, which is 0.73 per nm².", "search": "The learned potential PET-MAD with D3 proposed poses from 80 starts and 48 further moves, and a second search proposed other sites for a product. DFT took a few steps in 11 trials, and went on to relax 5. The search was for the whole molecule, and didn't look for its reactions, whose products may lie much lower. Starts were put in contact, so a barrier may lie between the gas and a structure here.", "known_errors": "Against 25 measured energies of small molecules on bare MgO, TiO₂ and ZnO, r²SCAN+rVV10 passed our check. It missed them by 0.12 eV on average (20% of their mean), always binding too strongly, and changes between like cases by 0.08 eV (23%). The other methods' errors in the energies were 9% in rev-vdW-DF2, 17% in RPBE-D3, 24% in HSE06-D3 and 19% in ωB97M-V. In 76 adsorptions of molecules on silicon and, less often, its oxide and nitride, mostly weak ones, the mean differences from our values corrected to CCSD(T) were 8% (0.05 eV) for r²SCAN+rVV10, 10% for rev-vdW-DF2, 12% for ωB97M-V, 15% for RPBE-D3 and 17% for HSE06-D3. In 70 random cases, two searches that were at least as thorough as this one differed by over 0.05 eV in five (by up to 1.2 eV, or about 50%), and in a sixth only one of them found a minimum with the molecule whole. So a lower structure is missed in a few per cent or more. In 25 cases, 1.3 to 2 times the area moved the energy by 0.02 eV on average (1%), and 0.19 at most. In 27 cases on nine crystalline faces, a slab half as thick again moved it by 0.01 eV on average (1%) and 0.08 at most, but on rutile TiO₂(110) the thickness moved it by up to 0.3 eV (12%).", "adsorption_energy_eV": {"r²SCAN+rVV10": -1.53, "rev-vdW-DF2": -1.35, "RPBE-D3": -1.24, "HSE06-D3": -1.53, "ωB97M-V": -1.53}, "agreement": "The 5 functionals agree on the sign. They span 0.29 eV, or 19% of r²SCAN+rVV10's value.", "lower_product_from_another_start": {"about": "So in r²SCAN+rVV10 the whole adsorbate is at best metastable. The barrier to this wasn't calculated and may be high, and other products may lie lower.", "binding": "It is split into CHO2 (bonded to the surface's Al) and H (bonded to the surface's O). Within the adsorbate 1 O–H bond opened. Within the slab 2 Al–O bonds formed.", "energy_from_the_same_zero_eV": {"r²SCAN+rVV10": -2.42, "rev-vdW-DF2": -2.2, "RPBE-D3": -2.13, "HSE06-D3": -2.41, "ωB97M-V": -2.3}}, "log10_of_the_desorption_rate_per_s": {"about": "Only an estimate, which takes the binding energy for the barrier. Its prefactor of 1e16 per second is assumed, and could be off by two or three powers of ten. Each 0.1 eV of error in the energy is about another, and r²SCAN+rVV10 mostly binds too strongly, so the true rate is probably higher, and may lie outside the range. A reaction may come first.", "150 °C": {"r²SCAN+rVV10": -2, "range_over_the_functionals": [-2, 1]}, "300 °C": {"r²SCAN+rVV10": 3, "range_over_the_functionals": [3, 5]}}, "in_r²SCAN+rVV10": {"geometry": {"about": "A bond here is a distance within 0.4 Å of the sum of two covalent radii, or 0.3 Å with H.", "binding": "1 of its O is bonded to 1 Al of the surface.", "bonds_to_the_surface": {"adsorbate O (which had bonds to 1 C) to surface Al (which had bonds to 3 O)": {"ang": [1.9], "bond_index_ICOBI": [0.38]}}, "height_of_its_lowest_O_over_the_outermost_Al_and_O_ang": 2.28, "its_most_changed_bonds_free_and_adsorbed_ang": {"C–O": [[1.343, 1.307], [1.197, 1.232]], "C–H": [[1.098, 1.095]], "O–H": [[0.97, 0.972]]}, "largest_move_in_the_slab_but_for_H_ang": {"Al": 0.31}, "shortest_distance_to_its_periodic_images_ang": 10.64}, "parts_of_the_energy_eV": {"straining_the_slab": 0.33, "straining_the_adsorbate": 0.1, "joining_the_two_in_those_shapes": -1.96}, "rVV10's_term_within_the_whole_eV": -0.17, "bader_charges_e": {"net_on_the_adsorbate's_atoms": 0.0, "at_its_closest_bonds_before_and_after": {"adsorbate O (which had bonds to 1 C)": [-1.21, -1.32], "surface Al (which had bonds to 3 O)": [2.55, 2.58]}}, "dipole_of_the_free_adsorbate_debye": 1.55, "shift_of_the_vacuum_level_on_adsorption_eV": -0.75, "vibrations": {"about": "Harmonic and unscaled. The slab is fixed but for atoms bonded to the adsorbate (unless 6.5 or more times as heavy as their partner), so some modes are partly the slab's. The zero-point change is with all of it fixed. The adsorbed list has only modes with over 12% of their kinetic energy on the adsorbate. Modes against the surface are rough, and those under 100 cm⁻¹ aren't listed.", "free_per_cm": [3706, 3030, 1809, 1400, 1300, 1117, 1044, 693, 631], "adsorbed_per_cm": [3682, 3092, 1680, 1397, 1369, 1200, 1081, 737, 722, 438, 258, 192, 172, 138], "change_of_zero_point_energy_on_adsorption_eV": 0.07}, "other_relaxed_structures": [{"binding": "2 of its O are each bonded to 1 Al of the surface; its C is bonded to 1 O of the surface.", "closest_bonds": ["adsorbate O (which had bonds to 1 C) to surface Al (which had bonds to 3 O), 1.81 Å", "adsorbate C (which had bonds to 1 H and 2 O) to surface O (which had bonds to 3 Al), 1.51 Å"], "energy_from_the_same_zero_eV": -1.47}], "structure": {"about": "In Å, from the slab's nearest atom, with z along the outward normal.", "cell_ang": [[12.576, 0.0, 0.0], [-6.288, 10.891, 0.0], [0.0, 0.0, 24.0]], "adsorbate": ["O 1.08 -1.62 3.44", "C 0.96 -1.24 2.19", "O 0.18 -0.34 1.86", "H 0.48 -1.09 3.98", "H 1.58 -1.78 1.48"], "nearest_atoms_of_the_slab": ["Al 0.00 0.00 0.00", "O 1.55 -0.58 -0.49", "O 0.62 -3.00 -0.42", "O 3.19 -2.62 -0.43", "O -1.27 -1.04 -0.47", "O -0.27 1.63 -0.45", "Al 1.78 -2.05 -1.61", "Al 4.50 -1.56 -0.42", "Al 0.90 -4.67 -0.43", "O 4.21 0.11 -0.45", "Al 2.68 0.52 -1.32", "Al -0.89 -2.57 -1.31"]}}, "orbital_levels_from_the_vacuum_eV": {"about": "A thin slab's edges differ from a thick crystal's, and may be those of either face. An empty level within 1.2 eV of the vacuum is left out.", "r²SCAN+rVV10": {"clean_slab_over_the_whole_zone": {"highest_filled": -6.63, "lowest_empty": -1.29}, "free_adsorbate": {"highest_filled": -7.23}, "with_the_adsorbate_on_the_mesh": {"highest_filled": -5.84, "lowest_empty": -2.24, "shares_of_those_on_the_adsorbate": [0.0, 0.97]}}, "HSE06": {"clean_slab_over_the_whole_zone": {"highest_filled": -7.37}, "free_adsorbate": {"highest_filled": -8.21}, "with_the_adsorbate_on_the_mesh": {"highest_filled": -6.61, "lowest_empty": -1.71, "shares_of_those_on_the_adsorbate": [0.0, 0.97]}}}, "runs_below": "They are those on the slab with its adsorbate, and any that ran out of memory. The references' had like inputs, and are left out with their warnings. The first steps were stopped after six on purpose, which the DFT code can call a failure.", "run_times": ["search for poses with the learned potential PET-MAD-S 1.6.0 and D3 (145 atoms): 1,153 s on 16 vCPUs (Intel Xeon).", "r²SCAN+rVV10 first steps from several poses in the DFT code, 4 runs (145 atoms): 91 to 331 s each on 8 vCPUs (AMD EPYC).", "r²SCAN+rVV10 relaxation, 4 runs (145 atoms): 56 to 87 s each on 8 vCPUs (AMD EPYC).", "relaxations with a learned potential, and not DFT (145 atoms): 24 s on one shared H100.", "r²SCAN+rVV10 forces at displaced structures, for vibrations, in the DFT code (145 atoms): 1,095 s on 8 vCPUs (AMD EPYC).", "r²SCAN+rVV10 single point, 3 runs (145 atoms): 116 to 412 s each on 8 vCPUs (AMD EPYC, Intel Xeon).", "rev-vdW-DF2 and RPBE single points, 2 runs (145 atoms): 34 to 45 s each on 8 vCPUs (AMD EPYC).", "HSE06 single point, 2 runs (145 atoms): 17 to 22 s each on one H200.", "ωB97M-V single point, 2 runs (145 atoms): 16 s each on one H200."]}